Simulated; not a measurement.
{"formula": "BaScAu", "space_group": "P4/nmm", "property": "Bader charges", "method": {"name": "r²SCAN, with Bader's analysis of the density", "program": "our DFT code", "known_error": "In our tests on over 100 crystals, our DFT code's and VASP's mean charges of an element differed by 0.01 e in the median, and by about 0.3 e at most, in perchlorates, where our DFT code's match a calculation with all the electrons."}, "notes": ["A Bader charge is not an oxidation state: in a salt it's usually smaller, and in an alloy it also counts how the atoms share the space.", "Our own script averages the atoms' charges, and gives any maximum of the density on a bond between two like atoms of a non-metal or metalloid to those atoms.", "Electrons between the atoms, as in an electride, count as an atom's unless the density has a maximum there.", "The values leave out spin–orbit coupling."], "caution": "The crystal's structure or ground state is in some doubt; see the notes after the results.", "values": {"mean_charges_e": {"Ba": 1.01, "Sc": 1.45, "Au": -2.46}, "mean_basin_volumes_Å3": {"Ba": 32.6, "Sc": 13.8, "Au": 44.2}}, "structure": {"origin_choice": 2, "cell": {"a": 4.889, "c": 7.585}, "sites": [["Ba", "2c", 0.25, 0.25, 0.3723], ["Sc", "2a", 0.75, 0.25, 0], ["Au", "2c", 0.25, 0.25, 0.8204]], "relaxed_in": "r²SCAN", "starting_structure": "a calculated one from the Alexandria database"}, "ground_state": {"method": "r²SCAN", "program": "our DFT code", "energy_above_hull_meV_per_atom": 85, "magnetic_order": "antiferromagnetic"}, "notes_on_the_results": {"notes": ["The remaining notes are on the crystal's structure and ground state.", "DFT often gives a metal weak moments that the real one lacks, so this one's may not be real."]}, "run_times": {"this_property": ["Our DFT code, r²SCAN single point with Bader charges (12 atoms, 256 k-points, spin-polarised): 25 s on 16 vCPUs (AMD EPYC)."]}}